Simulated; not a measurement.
{"formula": "GaSi3C3N", "space_group": "Pm", "property": "refractive index and optical absorption", "method": {"name": "r²SCAN by independent particles, moved to HSE06's gap, without excitons, local fields, phonons or spin–orbit coupling", "program": "dft", "known_error": "In our tests on 54 crystals with direct gaps over 1.2 eV, it missed the refractive index measured below the gap by 3% on average, while Abbe numbers were about a quarter too high, and absorption near the edge was often only half the measured."}, "notes": ["The onsets share the error of HSE06's gap. In our tests on 150 semiconductors to which it gave 1 to 4 eV, HSE06 missed the measured gap by 0.3 eV on average, and was up to about 1 eV too narrow in ionic ones.", "The remaining notes are on the crystal's structure and ground state.", "The gap in r²SCAN is typically 20 to 30% too narrow, by our tests."], "values": {"refractive_index_at_long_wavelengths": 2.43, "electronic_permittivity": 5.91, "refractive_index_at_589_nm": 2.5, "refractive_index_at_589_nm_by_polarisation": {"along b": 2.48, "along c": 2.48, "along a": 2.54}, "birefringence_at_long_wavelengths": 0.052, "birefringence_at_589_nm": 0.058, "abbe_number": 31, "onset_of_direct_absorption_at_1_per_μm_eV": 4.63, "onset_above_band_gap_eV": 1.03, "onset_of_direct_absorption_at_10_per_μm_eV": 5.36, "direct_absorption_at_589_nm_per_μm": 0, "efficiency_of_an_ideal_solar_cell_0.5_μm_thick_by_direct_absorption_percent": 0.0}, "structure": {"cell": {"a": 5.072, "b": 3.092, "c": 5.364, "beta": 90.24}, "sites": [["Ga", "1a", 0, 0, 0], ["Si", "1a", 0.4933, 0, 0.6675], ["Si", "1b", 0.5005, 0.5, 0.1738], ["Si", "1b", 0.9893, 0.5, 0.5014], ["C", "1a", 0.3956, 0, 0.0061], ["C", "1a", 0.8629, 0, 0.652], ["C", "1b", 0.3637, 0.5, 0.5009], ["N", "1b", 0.8582, 0.5, 0.1903]], "relaxed_in": "r²SCAN", "starting_structure": "a calculated one from the Alexandria database"}, "ground_state": {"method": "r²SCAN", "program": "dft", "energy_above_hull_meV_per_atom": 43, "magnetic_order": "none"}, "notes_on_the_results": {"notes": ["Every transition is moved up by 0.59 eV, which makes the least direct gap 4.21 eV, as in HSE06. The band gap in HSE06 is 3.60 eV, and without phonons nothing is absorbed between the two.", "The transition across r²SCAN's least direct gap, at Γ, is weak: its Kane energy 2|p|²/m is 0.02 eV, as a mean over polarisations. The first transition at that point whose mean Kane energy is 1 eV or more lies 1.03 eV higher.", "Direct absorption that is under 1 per μm, but can still matter in a thick piece, begins at the least direct gap of 4.21 eV.", "Some polarisation reaches 1 per μm at 4.55 eV, and at 4.73 eV all of them do, a spread of 0.18 eV. The first polarisation lies at 37° from c and the last at 30° from c, 67° apart.", "Up to 11 eV, the mean ε₂, smoothed, has a peak of 15 at 7.6 eV."]}, "run_times": {"this_property": ["HSE06 single point with band energies (8 atoms, 72 k-points, bands at 4 k-points): 7 s on 16 vCPUs (AMD EPYC).", "r²SCAN single point with independent-particle optics, 2 runs (8 atoms, 192 k-points): 11 s (1 k-point for the optics, 14 empty bands) and 2.3 min (21 empty bands) on 4 vCPUs (AMD EPYC).", "Together these used 12 vCPU-minutes."]}}